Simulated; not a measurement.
{"formula": "Y6RuI10", "space_group": "P-1", "property": "orbital make-up of the electronic states", "method": {"name": "r²SCAN+rVV10, with Löwdin's projections of the states", "program": "our DFT code", "known_error": "In our tests on 61 crystals, our DFT code and VASP agreed within 0.05 eV on a centre and 1 point on a share nine times in ten, but another choice of orbitals often changes a share by 10 to 60% of itself, and typically moves a centre by 0.1 eV, or by 0.3 for an early metal's d and 0.7 for a metal's p."}, "notes": ["Our DFT code projects the states on free atoms' orbitals, made orthogonal by Löwdin's method, and our own script averages over energy, so counts and shares are approximate.", "A shell's centre is the mean energy of the middle 80% of its filled states, over all its element's atoms, and its marks are the means around their 10% and 90% points. Its count includes its share of the bonds, so a formally empty shell has one too.", "Energies are from the valence-band top, and states are counted down to −12 eV, or −17 for Y 4d and I 5p. A shell may have gaps between its marks, so its centre is a mean and needn't be a level. Weight in a distant band can pull a mark far out, and the centre too.", "The shares of the highest filled and the lowest empty state are means over any states that are degenerate with them. Those within 0.3 eV can differ, since a flatter band nearby can outweigh that state.", "The rest of the states lies in shells that aren't named, such as most elements' outer s, or in no orbital, as between the atoms. Most metals' empty p shells aren't projected on, so their neighbours' counts and shares take in part of that weight.", "The d shell of Y is wide enough to take in part of the neighbours' states, so its weight in the filled states can be too high.", "These states are calculated without spin–orbit coupling, which would split I 5p."], "caution": "The crystal's structure or ground state is in some doubt; see the notes after the results.", "values": {"filled_shells": {"Y 4d": {"electrons_per_atom": 2.0, "centre_eV": null, "lower_mark_eV": null, "upper_mark_eV": -0.2}, "Ru 4d": {"electrons_per_atom": 7.3, "centre_eV": -2.17, "lower_mark_eV": -2.6, "upper_mark_eV": -1.8}, "I 5p": {"electrons_per_atom": 5.3, "centre_eV": -4.15, "lower_mark_eV": -5.4, "upper_mark_eV": -3.0}}, "shares_within_0.3_eV_of_the_valence_band_top_percent": {"Y 4d": 73, "I 5p": 8, "the rest": 19}, "shares_within_0.3_eV_of_the_conduction_band_bottom_percent": {"Y 4d": 72, "I 5p": 11, "the rest": 17}, "shares_of_the_highest_filled_state_percent": {"Y 4d": 71, "I 5p": 10, "the rest": 19}, "shares_of_the_lowest_empty_state_percent": {"Y 4d": 70, "I 5p": 11, "the rest": 18}}, "structure": {"cell": {"a": 7.628, "b": 9.461, "c": 9.669, "alpha": 107.82, "beta": 97.28, "gamma": 104.98}, "sites": [["Y", "2i", 0.0284, 0.7283, 0.9204], ["Y", "2i", 0.1155, 0.0411, 0.7505], ["Y", "2i", 0.3635, 0.1328, 0.1723], ["Ru", "1a", 0, 0, 0], ["I", "2i", 0.0882, 0.3725, 0.8186], ["I", "2i", 0.2043, 0.7303, 0.6443], ["I", "2i", 0.2721, 0.0919, 0.4682], ["I", "2i", 0.3585, 0.4624, 0.2774], ["I", "2i", 0.4475, 0.8102, 0.0917]], "relaxed_in": "r²SCAN+rVV10", "starting_structure": "a calculated one from the Materials Project"}, "ground_state": {"method": "r²SCAN+rVV10", "program": "our DFT code", "energy_above_hull_meV_per_atom": 0, "magnetic_order": "none"}, "notes_on_the_results": {"notes": ["Part of Y 4d lies far down, among the s bands, which pull its lower mark down to −8.5 eV, and can pull its centre too, which comes out at −2.93 eV, so neither is given as a value.", "The remaining notes are on the crystal's structure and ground state.", "In r²SCAN+rVV10, a gap as narrow as this crystal's is often half the real one, or less."]}, "run_times": {"this_property": ["Our DFT code, r²SCAN+rVV10 single point with density of states (17 atoms, 4×4×4 k-mesh, 392-point k-mesh for the density of states): 2.4 min on 16 vCPUs (AMD EPYC)."]}}